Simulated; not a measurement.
{"formula": "Tl6SI4", "space_group": "P4/mnc", "property": "the gap in a hybrid whose exact exchange follows the crystal's screening at every distance", "method": {"name": "a range-separated dielectric-dependent hybrid, starting from the crystal as relaxed in r²SCAN+rVV10", "program": "dft", "run_in": "DD-RSH-CAM with spin–orbit coupling", "in_general": "DD-RSH-CAM (Chen et al., 2018, Phys. Rev. Materials 2, 073803) has full exact exchange at short range, and at long range a share 1/ε∞, by r²SCAN. Elements beyond Ni bring spin–orbit coupling, except beside some lanthanides. Zero-point motion is omitted. On 37 semiconductors without O or Cu, at measured cells, its mean error was 0.16 eV, and plain HSE06's 0.22. Many oxides' gaps are 0.5 to 1 eV too wide. The DFT code gives the permittivity, the screening and the levels. Our own scripts fit the range, and find the band edges, taking levels between the k-mesh's points from a like hybrid of shorter range."}, "structure": {"cell": {"a": 9.123, "c": 9.635}, "sites": [["Tl", "4e", 0, 0, 0.2999], ["Tl", "8h", 0.1086, 0.3106, 0], ["S", "2a", 0, 0, 0], ["I", "8g", 0.1623, 0.6623, 0.25]], "relaxed_in": "r²SCAN+rVV10", "starting_structure": "a measured one from the Crystallography Open Database"}, "values": {"band_gap_by_DD-RSH-CAM_in_eV": 2.01, "excess_of_the_least_direct_gap_over_the_band_gap_by_DD-RSH-CAM_in_eV": 0, "electronic_permittivity_by_r²SCAN": 6.66, "inverse_range_of_the_screening_in_Å⁻¹": 1.13}, "notes_on_the_results": {"notes": ["The DFT code calculated the crystal as relaxed in r²SCAN+rVV10, with no atom moved, and made its orbitals self-consistent in the dielectric-dependent hybrid DD-RSH-CAM. Here its share of exact exchange falls from 100% at short range to 15.0% at long range, and the rest is PBE's. The share is half way down when two electrons are 0.42 Å apart.", "The share at long range is the inverse of the electronic permittivity, which by perturbation theory in r²SCAN is 6.66, the mean of the principal values 6.52, 6.52 and 6.94.", "The inverse range, μ = 1.13 Å⁻¹, is fitted to the screening, as calculated at 1814 wavevectors in the random-phase approximation on r²SCAN's bands.", "Band gap in DD-RSH-CAM, with spin–orbit coupling: 2.01 eV, direct, at Γ. Without the coupling the band gap is 2.21 eV. The change that the coupling makes was found on a coarser k-mesh."]}, "run_times": {"this_calculation": ["r²SCAN DFPT permittivity and Born charges with their ground state (22 atoms, 3×3×3 k-mesh, 4×4×4 k-mesh for the density and further k-points of its own for the field's response): 6.7 min on 16 vCPUs (Intel Xeon).", "RPA@r²SCAN dielectric matrix at one q-point with its ground state (22 atoms, 1 k-point, 3,345 empty bands, 100 eV screening cutoff): 2.9 min on 16 vCPUs (Intel Xeon).", "DD-RSH-CAM single point (22 atoms, 3×3×3 k-mesh): 1.7 min on 32 vCPUs (AMD EPYC).", "DD-RSH-CAM single point (22 atoms, 4 k-points): 2.4 min on 16 vCPUs (Intel Xeon).", "DD-RSH-CAM's screened stand-in single point with band energies (22 atoms, 3×3×3 k-mesh, bands at 2 k-points): 2.8 min on 32 vCPUs (Intel Xeon).", "DD-RSH-CAM's screened stand-in single point with band energies (22 atoms, 4 k-points, bands at 1 k-point): 97 s on 16 vCPUs (AMD EPYC).", "r²SCAN+SOC single point with band energies (22 atoms, 8 k-points, with a search for the band edges over many further k-points): 21 s on 16 vCPUs (AMD EPYC).", "DD-RSH-CAM+SOC single point (22 atoms, 4 k-points): 12 min on 32 vCPUs (AMD EPYC).", "Together these used 12 vCPU-hours."]}}